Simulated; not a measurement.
{"formula": "Au2TiAl", "space_group": "P4/mmm", "property": "magnetic ground state among collinear orders", "method": {"name": "r²SCAN", "program": "dft", "known_error": "On metals with no moment on V to Ni or in an f shell in our tests, it told rightly whether a magnet has a net moment or is an antiferromagnet in 4 of 7, gave moments to 7 of 18 that have no magnetic order, and made weak magnets' moments several times too large. Its competing phases and elements may have used any of our builds. Put on one zero, their energies agreed within 0.13 meV per atom in nine of ten, but about one magnetic run in fifty ended in another state."}, "notes": ["The moments are spins alone, and a site's is that within a sphere whose radius is about 0.4 of its atom's shortest bond.", "The values with spin–orbit coupling rest on a further run, with no atom moved and the spins started along c. All the others leave it out.", "The polarisation is averaged over about 0.1 eV.", "r²SCAN can give a metal moments that are too large, or that the real one lacks, and can choose the wrong order."], "caution": "Some of these results are doubtful; see the notes after them.", "values": {"magnetic_order": "ferromagnetic", "kind_of_order_is_decided_in_this_method": false, "net_moment_μB_per_formula_unit": 1.13, "magnetisation_T": 0.2, "site_moments_μB": {"Ti": 0.89}, "spin_polarisation_at_fermi_level_percent": 21, "with_spin_orbit": {"sizes_of_spin_moments_μB": {"Ti": 0.87}, "net_spin_moment_μB_per_formula_unit": 1.11}, "without_it_on_the_same_k_points": {"sizes_of_spin_moments_μB": {"Ti": 0.88}, "net_spin_moment_μB_per_formula_unit": 1.13}, "list_of_orders": [{"order": "parallel spins", "energy_meV_per_magnetic_atom": 0}, {"order": "spins opposed in none of the Ti–Ti pairs at 3.07 Å, none at 4.34 Å and all at 7.00 Å", "energy_meV_per_magnetic_atom": 2.1}, {"order": "spins opposed in 1/4 of the Ti–Ti pairs at 3.07 Å, half at 4.34 Å and all at 7.00 Å", "energy_meV_per_magnetic_atom": 24}, {"order": "spins opposed in half of the Ti–Ti pairs at 3.07 Å, half at 4.34 Å and none at 7.00 Å", "energy_meV_per_magnetic_atom": 65}, {"order": "spins opposed in all of the Ti–Ti pairs at 3.07 Å, none at 4.34 Å and all at 7.00 Å (0.6 μB on Ti)", "energy_meV_per_magnetic_atom": 137}]}, "structure": {"cell": {"a": 3.066, "c": 7.009}, "sites": [["Au", "2g", 0, 0, 0.2666], ["Ti", "1c", 0.5, 0.5, 0], ["Al", "1d", 0.5, 0.5, 0.5]], "relaxed_in": "r²SCAN", "starting_structure": "a calculated one from the Alexandria database"}, "ground_state": {"method": "r²SCAN", "program": "dft", "energy_above_hull_meV_per_atom": 63}, "notes_on_the_results": {"notes": ["By their coarse meshes of k-points, the list's energies can be several meV off.", "Another structure of this formula, one from the Materials Project in space group Fm-3m, lies 22 meV per atom below the crystal.", "The magnetic order is undecided, since the lowest states are too close to rank with confidence. One of them has opposed spins and no net moment, and the values are for another.", "This is the lowest state found from nine collinear starts. The list's distances and energies, per Ti, are from rougher runs with fewer k-points, on the structure relaxed from parallel spins. With the two compared states relaxed and with the full k-points, the best other state lies 2.1 meV per Ti higher. The list leaves out further states, from +69 up."]}}